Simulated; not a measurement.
{"formula": "LaFe2P2", "space_group": "I4/mmm", "property": "phonon-limited electrical resistivity", "method": {"name": "An attempt at harmonic phonons and their coupling to the electrons by linear response in r²SCAN, without spin–orbit coupling, and then at the Boltzmann equation, whose result our own script scales to the converged plasma energy", "program": "dft", "known_error": "In our tests it gave 0.35 to 1.6 times the measured resistivities of 37 compounds, and typically 0.85 times."}, "notes": ["The DFT code relaxed the crystal again in r²SCAN, where its volume is 6.4% smaller, its cell's proportions change by 5% and its atoms move by up to 0.12 Å. Linear response gave its harmonic phonons and their coupling to the electrons, on a mesh that stands for a supercell 11 Å wide. The electrons' smearing of 0.4 eV, with which the phonons were calculated, can hide a weak charge-density wave. For the sums over the Fermi surface, the phonons and their coupling were interpolated onto a much denser mesh.", "Spin fluctuations are left out, and if they are strong here they would add to the resistivity.", "The remaining notes are on the crystal's structure and ground state.", "r²SCAN puts the magnetic metals Cr, Fe and Co too low in energy beside many of their compounds, so one that has been made can seem unstable, most of all where that element is among its competing phases.", "In square sheets of Fe in tetrahedra, r²SCAN gives moments that are too large, and often a gap. Real crystals with such sheets are mostly metals, with smaller moments or, as in FeSe and LiFeAs, no magnetic order.", "r²SCAN can give a metal moments that are too large, or that the real one lacks, and can choose the wrong order."], "caution": "Some of these results are doubtful; see the notes after them.", "structure": {"cell": {"a": 3.807, "c": 11.661}, "sites": [["La", "2a", 0, 0, 0], ["Fe", "4d", 0, 0.5, 0.25], ["P", "4e", 0, 0, 0.3578]], "relaxed_in": "r²SCAN", "starting_structure": "a calculated one from the Materials Project"}, "values": {"resistivity_300K_microohm_cm": null}, "ground_state": {"method": "r²SCAN", "program": "dft", "energy_above_hull_meV_per_atom": 7, "magnetic_order": "antiferromagnetic"}, "notes_on_the_results": {"notes": ["No value is given. The ground state has moments, which a run in PBEsol didn't keep, and this calculation is of the crystal without them.", "The run's numbers follow all the same. They may be far off.", "By the Boltzmann equation, phonons give a perfect crystal 31.0 μΩ cm at 300 K, as the inverse of its mean conductivity. It is 39.3 in the plane of a and b, and 21.8 along c.", "Carriers, in r²SCAN: a plasma energy of 4.05 eV, 0.75 states per eV per atom at the Fermi level, and a root mean square speed of 0.36 × 10⁶ m/s. The plasma energy is a root mean square over directions. It is 3.79 in the plane of a and b, and 4.52 along c. The density of states is averaged over much less than 0.1 eV, and a mean over that range differs from it.", "Scattering: λ = 0.43, and λ_tr = 0.48 with each collision counted by how much it turns the current. Half of λ_tr comes from phonons under 17.4 meV. The lifetime, by Drude's formula, is 9.64 fs.", "In μΩ cm, the resistivity is 1207 λ_tr over the square of the plasma energy in eV, times 0.92 for how fully 300 K excites the phonons, and times 0.95 for the rest: the current favours the states that scatter least, and the bands change within kT of the Fermi level. With only the temperature and the phonons' excitation changed, as in Ziman's formula, it rises by 0.388% per K at 300 K, and falls to 4.01 μΩ cm at 77 K, where that formula errs high. Half of the resistivity at 77 K comes from phonons under 15.3 meV.", "The mean free path, weighted by the current, is 4.05 nm. A square wire 8 nm wide along c, the best of three directions at right angles, would have 27.9 μΩ cm, if its walls scatter every electron diffusely. Wires in other directions may differ: in our two tests on cubic metals, they gave up to 7% more in NiAl, and about twice as much in ReO₃.", "By Drude's formula, the resistivity is scaled from the plasma energy on the Fermi surface's mesh to the converged one. The mean free path isn't scaled, and its change with the mesh isn't given. With an eighth of the points on the mesh for the Fermi surface, the resistivity comes out 2% lower, and changes by up to 2% along single directions, and the wire's differs by under 1%. The full mesh's density of states is within 3% of the converged one. The phonons' own mesh wasn't refined. The phonons were calculated directly at none of the wavevectors that would double the primitive cell, so an instability there could be missed.", "The remaining notes are on the crystal's structure and ground state.", "In its magnetic order, a distortion strains the crystal by up to 1.5%, which is averaged out in the structure that is given."]}, "run_times": {"this_property": ["r²SCAN single point, 2 runs (5 atoms): 5 s (100 k-points) and 8 s (1,125 k-points) on 4 vCPUs (AMD EPYC).", "r²SCAN relaxation (5 atoms, 512 k-points, 6 steps): 13 s on 4 vCPUs (AMD EPYC).", "r²SCAN DFPT electron–phonon coupling with its ground state, Boltzmann resistivity and Eliashberg equations (5 atoms, 9×9×9 k-mesh, 3×3×3 q-mesh, 22×22×22 fine k- and q-mesh): 17 min on 60 vCPUs (Intel Xeon).", "Together these used 17 vCPU-hours."]}}